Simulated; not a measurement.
{"material": "amorphous Hf₃₈La₃₁Zr₂₂Ta₉ oxide", "family": "amorphous high-κ oxides", "design": {"base": "Hf", "second": "La", "second_percent": 31, "third": "Zr", "third_percent": 22, "fourth": "Ta", "fourth_percent": 9, "nitrogen": 0}, "nominal_atomic_percent": {"Hf": 13.15, "La": 10.73, "O": 65.4, "Ta": 3.11, "Zr": 7.61}, "method": "One cell of this glass, which learned potentials quenched from the melt and DFT then relaxed. One cell's values scatter about the glass's. Springs kept the hot anions from pairing. So fast a quench leaves more disorder than a real glass has, and the composition may really crystallise or unmix. VASP then calculated the cells in r²SCAN+rVV10 at one k-point, without spin. A cell counts as relaxed if no force is over 0.15 eV/Å. A learned potential proposes how the ions follow a strain or a field, and directions in which it slides are pinned. That can leave one cell's modulus a fifth too high. The moduli are Voigt's averages, an upper bound. Neighbours are counted within 1.32 times the cation's usual distance to its three nearest anions, and their means are over the cations. The mean bond length averages each kind of bond's median. The formation energy is from the elements' crystals and molecules, whose runs had their own cutoff and k-meshes, with no correction. The electrons' responses are plain r²SCAN's. The spectrum is of independent electrons on a finer mesh, with the empty bands raised by HSE06's shift. Tauc's line is fitted where α is 30,000 to 200,000 per cm, and no gap is given where it ends well below the cells' lowest transitions. The index is at 633 nm, from ε∞ in a finite field, with that spectrum's dispersion.", "check_against_measurements": {"summary": "Against measurements on dense films and bulk glasses of oxides and oxynitrides, this method's mean error, and its root-mean-square error in a change, were: density 1% low and 5% (45 cases); Young's modulus 18% low and 21% (29 cases); index 1% high and 3% (34 cases); dielectric constant κ 3% low and 37% (76 cases); Tauc gap 13% low and 23% (31 cases, and 1 with no value). Over amorphous materials of all sorts, they were 1% high and 2% for 50 bond lengths, and 1% high and 13% for 53 coordination numbers. No formation energy or thermal conductivity was compared.", "properties": {"density": {"bar": "met", "least_change_taken_as_resolved": "12%"}, "Young's modulus": {"bar": "missed, with an error in a change of 21% (23% among films), against a bar of 11% and 64% for predicting no change", "least_change_taken_as_resolved": "26%"}, "refractive index": {"bar": "missed, with an error in a change of 4.1% among films, against a bar of 3.5% and 19% for predicting no change", "least_change_taken_as_resolved": "7%"}, "dielectric constant κ": {"bar": "missed, with an error in a change of 37% (45% among films), against a bar of 15% and 90% for predicting no change", "least_change_taken_as_resolved": "57%"}, "Tauc gap": {"bar": "missed, with an error in a change of 23%, against a bar of 9% and 39% for predicting no change", "least_change_taken_as_resolved": "26%"}, "mean bond length": {"bar": "missed, with an error in a change of 2.7% among films, against a bar of 2% and 22% for predicting no change", "least_change_taken_as_resolved": "4%"}, "mean coordination number": {"bar": "missed, with an error in a change of 13% (15% among films), against a bar of 10% and 69% for predicting no change", "least_change_taken_as_resolved": "17%"}}}, "known_limit": "In the comparison with measurements, five of nine films with much La or Zr had a calculated κ of 1.6 to 1.8 times the measured one, though two of LaLuO₃ had a third too little. So a rise in κ that comes from adding either may not be real.", "atoms_in_the_cell": {"Hf": 13, "La": 11, "O": 64, "Ta": 3, "Zr": 7}, "density_g_per_cm3": 7.511, "youngs_modulus_gpa": 124.461, "mean_coordination": 6.5, "mean_bond_length_angstrom": 2.255, "formation_energy_ev_per_atom": -3.678, "static_dielectric_constant": 22.322, "refractive_index": 2.105, "tauc_gap_ev": 5.022, "bulk_modulus_gpa": 122.601, "shear_modulus_gpa": 46.762, "electronic_dielectric_constant": 4.291, "hse06_gap_between_levels_at_gamma_ev": 4.878, "failures": [], "structure_from_the_learned_potential": {"cubic_cell_side_angstrom": 11.038, "positions_angstrom": {"Hf": [[1.522, 10.595, 4.012], [0.672, 9.961, 0.989], [7.415, 3.02, 5.075], [3.266, 7.627, 0.682], [10.085, 9.296, 6.562], [7.339, 7.704, 7.485], [3.273, 1.171, 9.889], [4.482, 6.547, 8.838], [5.753, 9.61, 9.801], [8.252, 5.012, 2.585], [7.025, 6.538, 0.052], [2.179, 9.279, 9.042], [4.219, 2.482, 3.414]], "La": [[10.523, 1.707, 6.479], [6.902, 0.191, 6.724], [10.392, 6.917, 9.647], [10.008, 5.36, 5.817], [4.945, 5.327, 5.095], [0.348, 6.905, 2.814], [3.48, 0.928, 6.192], [6.754, 2.424, 0.526], [9.61, 1.396, 2.993], [3.499, 4.374, 0.868], [5.284, 10.413, 2.681]], "O": [[2.853, 5.668, 9.748], [2.785, 2.652, 8.366], [2.534, 9.506, 5.526], [3.154, 7.917, 7.651], [6.294, 3.706, 6.807], [10.446, 3.263, 4.315], [4.082, 8.818, 1.891], [10.74, 10.569, 5.097], [1.531, 9.061, 2.603], [7.155, 4.699, 0.904], [8.1, 0.345, 0.804], [8.023, 2.436, 9.37], [0.592, 0.42, 2.312], [5.248, 10.317, 5.25], [3.334, 0.494, 3.674], [1.167, 5.611, 4.724], [7.727, 9.589, 2.91], [10.017, 10.174, 10.741], [7.314, 6.934, 2.184], [4.844, 4.299, 2.887], [8.455, 1.284, 5.137], [9.178, 8.215, 8.132], [4.765, 0.071, 10.584], [4.643, 2.784, 10.248], [10.865, 1.644, 9.109], [1.986, 2.457, 0.006], [9.129, 6.725, 3.959], [7.326, 10.695, 9.224], [5.492, 6.87, 6.945], [3.94, 8.464, 9.879], [6.604, 9.043, 0.507], [5.806, 9.321, 7.616], [10.961, 7.877, 5.39], [7.407, 4.952, 4.513], [3.43, 3.272, 5.255], [8.447, 5.562, 9.767], [3.408, 7.073, 5.106], [0.751, 6.221, 7.567], [0.787, 3.712, 6.666], [5.882, 4.905, 9.108], [8.139, 5.945, 7.123], [5.947, 7.736, 4.502], [8.86, 3.447, 6.739], [7.912, 2.968, 2.904], [0.681, 8.981, 7.772], [0.267, 4.462, 9.713], [8.714, 7.801, 11.016], [10.024, 5.333, 1.845], [9.34, 11.006, 7.626], [5.179, 1.418, 7.772], [2.324, 6.191, 1.648], [5.155, 1.583, 1.894], [2.357, 3.197, 2.762], [1.395, 1.449, 5.111], [2.959, 10.922, 8.282], [4.9, 6.436, 0.179], [5.729, 1.995, 4.77], [8.134, 8.745, 5.745], [10.051, 8.973, 1.955], [3.703, 5.031, 7.44], [1.362, 8.255, 10.796], [1.904, 10.782, 10.599], [6.419, 7.534, 9.334], [9.941, 2.356, 0.656]], "Ta": [[7.672, 7.936, 3.85], [8.505, 9.463, 0.947], [0.225, 2.774, 10.516]], "Zr": [[1.713, 7.422, 6.148], [9.009, 0.604, 9.613], [4.529, 8.59, 5.981], [1.823, 4.563, 8.173], [1.469, 3.544, 4.518], [7.777, 4.292, 8.323], [4.788, 3.344, 8.228]]}}, "structure_relaxed_by_dft": {"cubic_cell_side_angstrom": 11.02, "positions_angstrom": {"Hf": [[1.515, 10.589, 4.007], [0.662, 9.943, 0.991], [7.411, 3.036, 5.056], [3.269, 7.609, 0.668], [10.071, 9.285, 6.552], [7.347, 7.695, 7.5], [3.265, 1.171, 9.882], [4.481, 6.54, 8.82], [5.743, 9.601, 9.792], [8.288, 5.005, 2.561], [7.011, 6.533, 0.059], [2.179, 9.263, 9.029], [4.218, 2.455, 3.422]], "La": [[10.489, 1.71, 6.463], [6.895, 0.197, 6.716], [10.386, 6.867, 9.69], [10.014, 5.368, 5.828], [4.926, 5.32, 5.083], [0.367, 6.902, 2.81], [3.473, 0.931, 6.195], [6.743, 2.432, 0.539], [9.533, 1.305, 2.988], [3.482, 4.354, 0.89], [5.295, 10.374, 2.652]], "O": [[2.843, 5.685, 9.732], [2.782, 2.648, 8.348], [2.539, 9.512, 5.52], [3.163, 7.912, 7.643], [6.282, 3.707, 6.783], [10.41, 3.277, 4.286], [4.06, 8.786, 1.906], [10.71, 10.572, 5.071], [1.522, 9.055, 2.606], [7.16, 4.697, 0.91], [8.043, 0.337, 0.883], [7.987, 2.426, 9.342], [0.574, 0.427, 2.312], [5.261, 10.307, 5.239], [3.332, 0.493, 3.675], [1.18, 5.601, 4.713], [7.743, 9.55, 2.936], [9.983, 10.192, 10.765], [7.338, 6.928, 2.166], [4.847, 4.266, 2.867], [8.423, 1.27, 5.132], [9.203, 8.175, 8.106], [4.759, 0.076, 10.591], [4.628, 2.8, 10.242], [10.864, 1.654, 9.084], [1.963, 2.448, 0.008], [9.143, 6.658, 3.932], [7.351, 10.65, 9.253], [5.508, 6.869, 6.923], [3.936, 8.464, 9.867], [6.565, 9.021, 0.539], [5.79, 9.316, 7.625], [10.942, 7.877, 5.35], [7.362, 4.968, 4.471], [3.424, 3.268, 5.249], [8.426, 5.555, 9.751], [3.4, 7.075, 5.101], [0.747, 6.226, 7.553], [0.78, 3.714, 6.647], [5.879, 4.907, 9.088], [8.123, 5.93, 7.109], [5.922, 7.72, 4.464], [8.833, 3.434, 6.705], [7.913, 2.97, 2.897], [0.708, 8.994, 7.716], [0.262, 4.467, 9.676], [8.679, 7.819, 10.951], [10.027, 5.367, 1.718], [9.331, 10.98, 7.619], [5.178, 1.408, 7.798], [2.309, 6.179, 1.632], [5.157, 1.562, 1.899], [2.364, 3.182, 2.755], [1.392, 1.455, 5.105], [2.969, 10.905, 8.282], [4.894, 6.423, 0.172], [5.725, 1.996, 4.782], [8.118, 8.718, 5.742], [10.037, 8.923, 1.948], [3.703, 5.03, 7.43], [1.347, 8.243, 10.776], [1.906, 10.757, 10.591], [6.402, 7.533, 9.33], [9.848, 2.278, 0.595]], "Ta": [[7.671, 7.887, 3.863], [8.469, 9.439, 0.961], [0.201, 2.784, 10.512]], "Zr": [[1.709, 7.438, 6.141], [9.015, 0.625, 9.615], [4.532, 8.583, 5.973], [1.821, 4.563, 8.153], [1.452, 3.536, 4.501], [7.758, 4.284, 8.302], [4.783, 3.341, 8.221]]}}, "run_times": ["melt and quench on the learned potential PET-MAD-S 1.6 (with VASP's single points, to correct its pressure), 6 runs (98 to 104 atoms): 8,244 to 11,027 s each on 4 vCPUs (AMD EPYC).", "r²SCAN+rVV10 relaxation in VASP, 6 runs (98 to 104 atoms): 496 to 4,114 s each on 16 vCPUs (AMD EPYC).", "r²SCAN response to a field in VASP, 4 runs (98 to 101 atoms): 1,655 to 4,829 s each on 16 vCPUs (AMD EPYC, Intel Xeon).", "r²SCAN+rVV10 force constants in VASP, 4 runs (98 to 101 atoms): 764 to 1,169 s each on 16 vCPUs (AMD EPYC, Intel Xeon).", "r²SCAN+rVV10 elastic constants in VASP, 6 runs (98 to 104 atoms): 1,792 to 3,880 s each on 16 vCPUs (AMD EPYC).", "HSE06 levels in VASP, 4 runs (98 to 101 atoms): 226 to 486 s each on 16 vCPUs (AMD EPYC, Intel Xeon).", "r²SCAN optical spectrum in VASP, 4 runs (98 to 101 atoms): 1,035 to 1,663 s each on 16 vCPUs (AMD EPYC)."]}